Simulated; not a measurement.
{"formula": "TaNiAu", "space_group": "C2/m", "property": "relaxed structure and formation energy", "method": {"name": "r²SCAN", "program": "our DFT code", "known_error": "On alloys and other crystals with few anions or none in our tests, it missed measured formation enthalpies by 0.05 eV per atom and volumes by 1.5% on average. Its competing phases and elements may have used any of our builds. Put on one zero, their energies agreed within 0.13 meV per atom in nine of ten, but about one magnetic run in fifty ended in another state."}, "notes": ["The values with spin–orbit coupling rest on a further run, with no atom moved. All the others leave it out. In our tests on six compounds, our DFT code and VASP differed by 0.01 eV per atom on average in the coupling's effect on the formation energy.", "The hull is built from a list of measured and predicted phases of these elements, in the same method. Most of those were relaxed by a learned potential and then loosely by DFT, which in a few left the potential's cell as it was.", "In our tests the cohesive energies of 22 transition metals missed by 0.4 eV per atom on average, and a compound carries its elements' errors in proportion.", "The states at the Fermi level are averaged over about 0.1 eV.", "The formation energy is relative to bcc Ta, ferromagnetic fcc Ni and fcc Au.", "Our list of phases has no other structure of this formula, so none was compared."], "structure": {"cell": {"a": 9.047, "b": 2.993, "c": 7.318, "beta": 114.38}, "sites": [["Ta", "4i", 0.0047, 0, 0.2799], ["Ni", "4i", 0.3314, 0, 0.4267], ["Au", "4i", 0.331, 0, 0.904]], "relaxed_in": "r²SCAN", "before_relaxation": {"source": "a calculated one from the Alexandria database", "space_group": "C2/m", "cell": {"a": 9.147, "b": 2.982, "c": 7.465, "beta": 114.38}, "sites": [["Ta", "4i", 0.0043, 0, 0.2802], ["Ni", "4i", 0.3309, 0, 0.425], ["Au", "4i", 0.3318, 0, 0.9047]]}}, "values": {"formation_energy_eV_per_atom": -0.183, "energy_above_hull_meV_per_atom": 34, "cohesive_energy_eV_per_atom": 5.53, "band_gap_eV": 0.0, "states_at_fermi_level_per_eV_per_atom": 0.57, "unenhanced_sommerfeld_coefficient_mJ_per_K2_per_mol_of_atoms": 1.34, "density_g_per_cm3": 16.07, "volume_Å3_per_atom": 15.04, "magnetic_order": "none", "formation_energy_with_spin_orbit_eV_per_atom": -0.206, "band_gap_with_spin_orbit_eV": 0.0, "states_at_fermi_level_with_spin_orbit_per_eV_per_atom": 0.57, "dimensions_of_bonding": 3, "is_polar": false, "nearest_neighbours_Å": {"Ta–Ni": 2.53, "Ni–Au": 2.71}, "neighbours": {"Ta": "5 Ni (2 at 2.53, 2 at 2.69 and 1 at 2.70 Å), 5 Au (1 at 2.77, 2 at 2.81 and 2 at 2.95 Å) and 3 Ta (2 at 2.99 and 1 at 3.26 Å)", "Ni": "5 Ta (2 at 2.53, 2 at 2.69 and 1 at 2.70 Å), 5 Ni (2 at 2.62, 1 at 2.78 and 2 at 2.99 Å) and 2 Au at 2.71 Å [cuboctahedron]", "Au": "2 Ni at 2.71 Å, 5 Ta (1 at 2.77, 2 at 2.81 and 2 at 2.95 Å) and 5 Au (1 at 2.79, 2 at 2.84 and 2 at 2.99 Å) [cuboctahedron]"}, "lowest_mixture_of_other_formulas": [{"formula": "TaNi3", "space_group": "I4/mmm", "share_of_atoms": 0.444, "formation_energy_eV_per_atom": -0.341, "structure_is_from": "the Materials Project"}, {"formula": "TaAu4", "space_group": "I4/mmm", "share_of_atoms": 0.278, "formation_energy_eV_per_atom": -0.062, "structure_is_from": "Alexandria"}, {"formula": "Ta3Au2", "space_group": "I4/mmm", "share_of_atoms": 0.278, "formation_energy_eV_per_atom": -0.172, "structure_is_by_analogy": true}], "energy_above_that_mixture_meV_per_atom": 34}, "notes_on_the_results": {"notes": ["DFT reaches this structure both by itself and after a learned potential has taken the relaxation's first steps. No distortion of lower symmetry was looked for, except any that an order of spins or orbitals brings, so the crystal may be unstable against one.", "No lower state came from starting with parallel or opposed spins. The first, coarse run had moments, which died in the relaxation."]}, "run_times": {"relaxation_and_ground_state": ["The learned potential PET-OMat, first guess at the structure, which DFT may not use (6 atoms): 10 s on 4 vCPUs (AMD EPYC).", "Our DFT code, r²SCAN single point, 10 runs (6 atoms): from 8 s (400 k-points, light settings) to 25 s (972 k-points) on 4 vCPUs (AMD EPYC), summing to 2.6 min.", "Our DFT code, r²SCAN single point, 4 runs (12 atoms, spin-polarised, light settings): from 12 s (192 k-points) to 17 s (200 k-points) on 16 vCPUs (AMD EPYC), summing to 58 s.", "Our DFT code, r²SCAN relaxation, 2 runs (6 atoms, 480 k-points, spin-polarised): 40 s (13 steps) and 52 s (14 steps) on 16 vCPUs (AMD EPYC).", "Our DFT code, r²SCAN relaxation (6 atoms, 180 k-points, 5 steps): 16 s on 4 vCPUs (AMD EPYC).", "Our DFT code, r²SCAN single point with band energies (6 atoms, 525 k-points, bands at 614 k-points): 11 s on 16 vCPUs (AMD EPYC).", "Our DFT code, r²SCAN single point with density of states (6 atoms, 240 k-points, 1,920-point k-mesh for the density of states): 10 s on 16 vCPUs (AMD EPYC).", "Our DFT code, r²SCAN+SOC single point with density of states (6 atoms, 240 k-points, 1,920-point k-mesh for the density of states): 30 s on 16 vCPUs (AMD EPYC).", "Together these used 66 vCPU-minutes."]}}